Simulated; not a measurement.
{"formula": "La2AuGe3", "space_group": "Fmmm", "property": "relaxed structure and formation energy", "method": {"name": "r²SCAN", "program": "our DFT code", "known_error": "On alloys and other crystals with few anions or none in our tests, it missed measured formation enthalpies by 0.05 eV per atom and volumes by 1.5% on average. Its competing phases and elements may have used any of our builds. Put on one zero, their energies agreed within 0.13 meV per atom in nine of ten, but about one magnetic run in fifty ended in another state."}, "notes": ["A learned potential took the relaxation's first steps, and DFT finished it. No distortion of lower symmetry was looked for, except any that an order of spins or orbitals brings, so the crystal may be unstable against one.", "The values with spin–orbit coupling rest on a further run, with no atom moved. All the others leave it out. In our tests on six compounds, our DFT code and VASP differed by 0.01 eV per atom on average in the coupling's effect on the formation energy.", "The hull is built from a list of measured and predicted phases of these elements, in the same method. Most of those were relaxed by a learned potential and then loosely by DFT, which in a few left the potential's cell as it was.", "In our tests the cohesive energies of 22 transition metals missed by 0.4 eV per atom on average, and a compound carries its elements' errors in proportion.", "The states at the Fermi level are averaged over about 0.1 eV.", "A label such as La1 counts that element's sites, in the structure's order.", "The formation energy is relative to double hcp La, fcc Au and diamond Ge."], "structure": {"cell": {"a": 8.636, "b": 8.832, "c": 14.953}, "sites": [["La", "8f", 0.25, 0.25, 0.25], ["La", "8h", 0, 0.2447, 0], ["Au", "8i", 0, 0, 0.3334], ["Ge", "8i", 0, 0, 0.1656], ["Ge", "16n", 0.25, 0, 0.0828]], "relaxed_in": "r²SCAN", "before_relaxation": {"source": "a guess, made by putting other elements into a known structure and scaling its cell", "space_group": "Fmmm", "cell": {"a": 8.561, "b": 9.112, "c": 14.786}, "sites": [["La", "8f", 0.25, 0.25, 0.25], ["La", "8h", 0, 0.2429, 0], ["Au", "8i", 0, 0, 0.3339], ["Ge", "8i", 0, 0, 0.1635], ["Ge", "16n", 0.2456, 0, 0.0818]]}}, "values": {"formation_energy_eV_per_atom": -0.881, "energy_above_hull_meV_per_atom": 10, "cohesive_energy_eV_per_atom": 4.7, "band_gap_eV": 0.0, "states_at_fermi_level_per_eV_per_atom": 0.34, "unenhanced_sommerfeld_coefficient_mJ_per_K2_per_mol_of_atoms": 0.8, "density_g_per_cm3": 8.07, "volume_Å3_per_atom": 23.76, "magnetic_order": "none", "formation_energy_with_spin_orbit_eV_per_atom": -0.892, "band_gap_with_spin_orbit_eV": 0.0, "states_at_fermi_level_with_spin_orbit_per_eV_per_atom": 0.34, "dimensions_of_bonding": 3, "is_polar": false, "nearest_neighbours_Å": {"Ge–Ge": 2.47, "Au–Ge": 2.5, "La–Ge": 3.29, "La–Au": 3.33}, "neighbours": {"La1": "4 Au at 3.33 Å and 8 Ge at 3.34 Å", "La2": "10 Ge (2 at 3.29, 4 at 3.30 and 4 at 3.36 Å) and 2 Au at 3.36 Å", "Au": "3 Ge (2 at 2.50 and 1 at 2.51 Å) and 6 La (4 at 3.33 and 2 at 3.36 Å)", "Ge1": "2 Ge at 2.49 Å, 1 Au at 2.51 Å and 6 La (2 at 3.29 and 4 at 3.34 Å)", "Ge2": "2 Ge at 2.47 and 2.49 Å, 1 Au at 2.50 Å and 6 La (2 at 3.30, 2 at 3.34 and 2 at 3.36 Å)"}, "lowest_mixture_of_other_formulas": [{"formula": "La3Au2Ge4", "space_group": "C2/m", "share_of_atoms": 0.75, "formation_energy_eV_per_atom": -0.928, "structure_is_from": "Alexandria"}, {"formula": "La6Ge11", "space_group": "P2_1/c", "share_of_atoms": 0.236, "formation_energy_eV_per_atom": -0.808, "structure_is_from": "the Materials Project"}, {"formula": "Ge", "share_of_atoms": 0.014}], "energy_above_that_mixture_meV_per_atom": 6}, "notes_on_the_results": {"notes": ["The crystal lies 10 meV per atom above another structure of this formula, one from Alexandria in space group C2/m. That structure has a formation energy of −0.890 eV per atom and 23.9 Å³ per atom, and is listed with 12 atoms in its primitive cell. On its own mesh of k-points, that structure's gap is zero in r²SCAN.", "No lower state came from starting with parallel or opposed spins."]}, "run_times": {"relaxation_and_ground_state": ["The learned potential PET-MAD, first guess at the structure, which DFT may not use (12 atoms): 12 s on 4 vCPUs (AMD EPYC).", "Our DFT code, r²SCAN single point, 6 runs (12 atoms): from 19 s (128 k-points, light settings) to 41 s (128 k-points, spin-polarised, light settings) on 4 vCPUs (Intel Xeon), summing to 3.2 min.", "Our DFT code, r²SCAN single point, 5 runs: from 17 s (12 atoms, 360 k-points) to 39 s (24 atoms, 64 k-points, spin-polarised, light settings) on 16 vCPUs (Intel Xeon), summing to 2.3 min.", "Our DFT code, r²SCAN relaxation (12 atoms, 147 k-points, 5 steps): 18 s on 16 vCPUs (Intel Xeon).", "Our DFT code, r²SCAN single point with band energies (12 atoms, 189 k-points, bands at 160 k-points): 31 s on 16 vCPUs (Intel Xeon).", "Our DFT code, r²SCAN single point with density of states (12 atoms, 75 k-points, 600-point k-mesh for the density of states): 16 s on 16 vCPUs (Intel Xeon).", "Our DFT code, r²SCAN+SOC single point with density of states (12 atoms, 75 k-points, 600-point k-mesh for the density of states): 58 s on 16 vCPUs (Intel Xeon).", "Together these used 83 vCPU-minutes."]}}